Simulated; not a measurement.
{"formula": "Cs3IBr2", "space_group": "P-3m1", "property": "refractive index and optical absorption", "method": {"name": "r²SCAN with spin–orbit coupling, by independent particles, with the shift that would give HSE06's gap without the coupling, and without excitons, local fields or phonons", "program": "dft", "known_error": "In our tests it missed 15 measured gaps of compounds of Tl, Pb or Bi by 0.4 eV on average, mostly too low, and eight refractive indices were 4% too high."}, "notes": ["Each transition is smeared by 0.1 eV, which limits how well an onset is placed.", "The onsets rest on HSE06's gap, which is too narrow in such halides, and leave out excitons, which lower a real edge and so take back part of that error. In our tests on five, that gap lay from 1.5 eV under the measured edge of absorption to 0.3 above it.", "The remaining notes are on the crystal's structure and ground state.", "The gap of a halide in r²SCAN+rVV10 is typically 25 to 35% too narrow, by our tests.", "With spin–orbit coupling a gap in r²SCAN+rVV10 is usually too narrow, so it needn't be nearer the real one than the gap without."], "values": {"refractive_index_at_long_wavelengths": 1.65, "electronic_permittivity": 2.74, "refractive_index_at_589_nm": 1.68, "refractive_index_at_589_nm_by_polarisation": {"across c": 1.68, "along c": 1.69}, "birefringence_at_long_wavelengths": 0.003, "birefringence_at_589_nm": 0.003, "abbe_number": 31, "onset_of_direct_absorption_at_1_per_μm_eV": 4.86, "onset_above_band_gap_eV": 0.18, "onset_of_direct_absorption_at_10_per_μm_eV": 5.61, "direct_absorption_at_589_nm_per_μm": 0, "efficiency_of_an_ideal_solar_cell_0.5_μm_thick_by_direct_absorption_percent": 0.0}, "structure": {"cell": {"a": 5.211, "c": 12.759}, "sites": [["Cs", "1a", 0, 0, 0], ["Cs", "2d", "1/3", "2/3", 0.3171], ["I", "1b", 0, 0, 0.5], ["Br", "2d", "1/3", "2/3", 0.8416]], "relaxed_in": "r²SCAN+rVV10", "starting_structure": "a calculated one from the Open Quantum Materials Database"}, "ground_state": {"method": "r²SCAN+rVV10", "program": "dft", "energy_above_hull_meV_per_atom": 44, "magnetic_order": "none"}, "notes_on_the_results": {"notes": ["Every transition is moved up by 0.46 eV, which without the coupling would make the least direct gap 4.97 eV, as in HSE06. The coupling narrows r²SCAN's least direct gap by 0.29 eV, to 4.22 eV, which the shift makes 4.68 eV. It narrows r²SCAN's band gap by 0.29 eV, and the same change turns the 4.97 eV in HSE06 into 4.68 eV.", "Some polarisation reaches 1 per μm at 4.81 eV, and at 4.90 eV all of them do, a spread of 0.09 eV. By axis, it is first reached at 4.81 eV across c and 4.90 eV along c.", "Up to 12 eV, the mean ε₂, smoothed by 0.1 eV, has a peak of 3.4 at 8.9 eV.", "Without the coupling, by the same functional and shift, absorption would reach 1 per μm at 5.07 eV, which is 0.10 eV above its band gap of 4.97 eV; the spread between polarisations would be 0.19 eV; the index at 589 nm would be 1.68; the Abbe number would be 32.2; a film's efficiency would be 0.0%."]}, "run_times": {"this_property": ["r²SCAN single point, 2 runs (6 atoms): 6 s (36 k-points) and 7 s (144 k-points) on 4 vCPUs (AMD EPYC).", "r²SCAN single point with band energies, 2 runs (6 atoms, 36 k-points): 6 s (bands at 3 k-points) and 11 s (bands at 51 k-points) on 4 vCPUs.", "HSE06 single point with band energies (6 atoms, 36 k-points, bands at 3 k-points): 15 s on 16 vCPUs (AMD EPYC).", "r²SCAN+SOC single point with band energies (6 atoms, 36 k-points, with a search for the band edges over many further k-points): 7 s on 16 vCPUs (AMD EPYC).", "r²SCAN+SOC single point with independent-particle optics (6 atoms, 72 k-points, 4,608-point k-mesh for the optics, 156 bands): 5.3 min on 16 vCPUs (AMD EPYC).", "r²SCAN single point with independent-particle optics (6 atoms, 72 k-points, 4,608-point k-mesh for the optics, 78 bands): 42 s on 16 vCPUs (AMD EPYC).", "r²SCAN single point with independent-particle optics (6 atoms, 81 k-points, 78 bands, k·p interpolation between the k-points): 17 s on 4 vCPUs (AMD EPYC).", "Together these used 1.8 vCPU-hours."]}}